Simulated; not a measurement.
{"formula": "InGa3As4", "space_group": "P-43m", "property": "relaxed structure and formation energy", "method": {"name": "r²SCAN+rVV10", "program": "dft", "known_error": "On compounds with a large volume per atom in our tests, it missed measured formation enthalpies by 0.06 eV per atom and volumes by 1.7% on average. Its competing phases and elements may have used one too. Put on one zero, their energies agreed within 0.13 meV per atom in nine of ten, but about one magnetic run in fifty ended in another state."}, "notes": ["A learned potential took the relaxation's first steps, and DFT finished it. No distortion of lower symmetry was looked for, except any that an order of spins or orbitals brings, so the crystal may be unstable against one.", "The hull is built from a list of measured and predicted phases of these elements, in the same method. Most of those were relaxed by a learned potential and then loosely by DFT, which in a few left the potential's cell as it was.", "The formation energy is relative to fcc In, α-Ga and grey As.", "Our list of phases has no other structure of this formula, so none was compared."], "caution": "Some of these results are doubtful; see the notes after them.", "values": {"formation_energy_eV_per_atom": -0.4, "energy_above_hull_meV_per_atom": 20, "cohesive_energy_eV_per_atom": 3.4, "band_gap_eV": 0.62, "gap_is_direct": true, "least_direct_gap_eV": 0.62, "density_g_per_cm3": 5.43, "volume_Å3_per_atom": 23.85, "magnetic_order": "none", "dimensions_of_bonding": 3, "is_polar": false, "nearest_neighbours_Å": {"Ga–As": 2.46, "In–As": 2.59}, "neighbours": {"In": "4 As at 2.59 Å [InAs₄ tetrahedron]", "Ga": "4 As at 2.46 Å [GaAs₄ tetrahedron, angles 105 to 112°]", "As": "3 Ga at 2.46 Å and 1 In at 2.59 Å"}, "lowest_mixture_of_other_formulas": [{"formula": "GaAs", "space_group": "F-43m", "share_of_atoms": 0.75, "formation_energy_eV_per_atom": -0.441, "structure_is_from": "the Materials Project"}, {"formula": "InAs", "space_group": "F-43m", "share_of_atoms": 0.25, "formation_energy_eV_per_atom": -0.36, "structure_is_from": "the Materials Project"}], "energy_above_that_mixture_meV_per_atom": 20}, "measured": ["Measured on In0.25Ga0.75As (alloy, F-43m): band gap 1.18 eV (film, strained on GaAs, optical measurement)."], "structure": {"cell": {"a": 5.757}, "sites": [["In", "1a", 0, 0, 0], ["Ga", "3c", 0, 0.5, 0.5], ["As", "4e", 0.2596, 0.2596, 0.2596]], "relaxed_in": "r²SCAN+rVV10", "before_relaxation": {"source": "an ordered model of a disordered alloy, made by putting other elements into a structure from the Materials Project or the Crystallography Open Database and relaxing it with the learned potential PET-OMat", "space_group": "P-43m", "cell": {"a": 5.871}, "sites": [["In", "1a", 0, 0, 0], ["Ga", "3c", 0, 0.5, 0.5], ["As", "4e", 0.259, 0.259, 0.259]]}}, "notes_on_the_results": {"notes": ["With a gap as narrow as this crystal's, r²SCAN+rVV10 can put the wrong valley lowest, as it does in Ge.", "Through its 4 As, In shares corners with 12 Ga. Through its 4 As, Ga shares corners with 4 In and 8 Ga (Ga–As–Ga 111°).", "No moments survive from a start with parallel spins.", "The band gap is direct, at Γ.", "At its size, the gap in r²SCAN+rVV10 is typically 20 to 40% too narrow, by our tests, and can be under half the real one."]}, "run_times": {"relaxation_and_ground_state": ["The learned potential PET-MAD, first guess at the structure, which DFT may not use (8 atoms): 18 s on 4 vCPUs (Intel Xeon).", "r²SCAN+rVV10 single point, 2 runs (8 atoms): 7 s (256 k-points) and 15 s (54 k-points, spin-polarised) on 4 vCPUs (AMD EPYC).", "r²SCAN+rVV10 relaxation (8 atoms, 5×5×5 k-mesh, 5 steps): 15 s on 4 vCPUs (AMD EPYC).", "r²SCAN+rVV10 single point with band energies, 2 runs (8 atoms, 128 k-points): 7 s (bands at 2 k-points) and 12 s (bands at 48 k-points) on 4 vCPUs (AMD EPYC).", "Together these used 4.9 vCPU-minutes."]}}